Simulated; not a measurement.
{"formula": "CaCuP2O7", "space_group": "P2_1/c", "property": "relaxed structure and ground state", "method": {"name": "r²SCAN0", "program": "dft", "in_general": "The crystal is relaxed with density functional theory in a plane-wave PAW code, using r²SCAN0, a hybrid of r²SCAN with a quarter of exact exchange, with spin. DFT starts from a learned potential's guess (PET-MAD or PET-OMat) where that lies near the starting structure, and from the starting structure too where the guess goes far. A few collinear magnetic orders are tried wherever a moment survives, and the relaxation keeps the starting symmetry unless such an order lowers it. All this is at 0 K, for perfectly ordered crystals, without zero-point energy, spin–orbit coupling, a Hubbard U or long-range dispersion forces. Here r²SCAN relaxes each crystal first and searches its magnetic orders. r²SCAN0 then relaxes it again on a coarser k-mesh, and its energy is corrected to the usual mesh by the change that r²SCAN shows between the two. In HSE06, where we tested it, that leaves an error of about 2 meV per atom in an insulator, and up to 20 in a metal. Where both functionals give a crystal no moments and a gap of over 0.15 eV, and r²SCAN shows that the coarser mesh displaces its structure, that is corrected in the same way."}, "structure": {"cell": {"a": 5.198, "b": 8.018, "c": 13.226, "beta": 111.51}, "sites": [["Ca", "4e", 0.0136, 0.1789, 0.2251], ["Cu", "4e", 0.313, 0.6401, 0.6106], ["P", "4e", 0.3274, 0.2021, 0.0161], ["P", "4e", 0.414, 0.0276, 0.6653], ["O", "4e", 0.1148, 0.188, 0.904], ["O", "4e", 0.1836, 0.0444, 0.7076], ["O", "4e", 0.2519, 0.1021, 0.0994], ["O", "4e", 0.3144, 0.1067, 0.5478], ["O", "4e", 0.3269, 0.6209, 0.7651], ["O", "4e", 0.3755, 0.6655, 0.4723], ["O", "4e", 0.495, 0.6496, 0.1546]], "relaxed_in": "r²SCAN0", "starting_structure": "a measured one from the Crystallography Open Database", "before_relaxation": {"space_group": "P2_1/c", "cell": {"a": 5.21, "b": 8.057, "c": 13.285, "beta": 111.73}, "sites": [["Ca", "4e", 0.0114, 0.1772, 0.2236], ["Cu", "4e", 0.3122, 0.6406, 0.6102], ["P", "4e", 0.3276, 0.202, 0.016], ["P", "4e", 0.4125, 0.028, 0.6648], ["O", "4e", 0.1157, 0.1867, 0.9033], ["O", "4e", 0.1818, 0.045, 0.7071], ["O", "4e", 0.2519, 0.1021, 0.0995], ["O", "4e", 0.3106, 0.1067, 0.5465], ["O", "4e", 0.3269, 0.6207, 0.7653], ["O", "4e", 0.3735, 0.6662, 0.4715], ["O", "4e", 0.4934, 0.6492, 0.1542]]}}, "values": {"volume_Å3_per_atom": 11.66, "density_g_per_cm3": 3.6, "formation_energy_eV_per_atom": -2.537, "band_gap_eV": 5.85, "least_direct_gap_eV": 5.85, "magnetic_order": "antiferromagnetic", "net_spin_moment_μB_per_formula_unit": 0.0, "largest_atomic_spin_moment_μB": 0.82}, "measured": ["Measured at an unlisted temperature: a = 5.210 Å, b = 8.057 Å, c = 13.285 Å and β = 111.73° (Riou and Goreaud, Acta Crystallographica C, 1990; COD 1001428). The relaxed volume is 1.0% smaller. In the measured cell, the relaxed fractional coordinates put every atom within 0.03 Å of its measured place."], "notes_on_the_results": {"notes": ["Relaxed CaCuP₂O₇: space group P2_1/c, 44 atoms in the primitive cell, 11.66 Å³ per atom, 3.60 g/cm³", "Neighbours: Ca has 8 O at 2.39 to 2.84 Å [1 more O at 3.34 Å]. Cu has 5 O at 1.92 to 2.19 Å [distorted CuO₅ square pyramid]. P1 and P2 have 4 O at 1.49 to 1.60 Å. O1, O3 and O6 have 1 P at 1.49 to 1.53 Å, 1 Cu at 1.96 to 2.19 Å (P–O–Cu 115 to 120°) and 1 Ca at 2.47 to 2.65 Å. O2 has 1 P at 1.50 Å and 2 Ca at 2.39 and 2.43 Å. O4 has 2 P at 1.58 and 1.60 Å (128° apart). O5 has 1 P at 1.52 Å, 1 Cu at 2.02 Å (P–O–Cu 110°) and 2 Ca at 2.43 and 2.84 Å. O7 has 1 P at 1.50 Å, 1 Cu at 1.92 Å (P–O–Cu 137°) and 1 Ca at 2.48 Å. The shortest Ca–Cu distance is 3.52 Å.", "Formation energy: −2.537 eV per atom, from fcc Ca (space group Fm-3m), fcc Cu (space group Fm-3m), black P (space group Cmce; measured enthalpies usually start from red P or else from white P, which lies higher) and O₂ molecules.", "Magnetism: undecided, since r²SCAN0 can't rank its best parallel and opposed orders. The results here are for the one that is antiferromagnetic, with no net moment. Spins are parallel out to 5.20 Å, and opposed in all of the Cu–Cu pairs at 5.31 Å and in none at 6.74 Å. The spins form (001) layers 2.7 to 3.4 Å apart, two up and two down. The moments within atomic spheres, whose radii are about 0.4 of each atom's shortest bond and so grow with it, are Cu ±0.82, O3 ±0.04, O5 ±0.03, O6 ±0.04, O7 ±0.04 μB. r²SCAN searched the magnetic orders from six collinear starts, and its best with opposed spins was then relaxed in r²SCAN0, as were parallel spins. In r²SCAN0 it lies 0.2 meV per Cu below them, which is too little to rank them. The order that can't be ranked against this one has a net moment. In r²SCAN itself, the best order with opposed spins lies 0.8 meV per Cu below parallel spins.", "r²SCAN had relaxed the crystal to 11.77 Å³ per atom.", "Band gap (r²SCAN0): 5.85 eV, direct, at the zone-boundary point k = (0.5, 0.5, −0.5). The conduction bands are as low at the zone-boundary point k = (0.5, 0, −0.5), to within 0.01 eV. On this structure r²SCAN's gap is 1.52 eV, and direct. Here k is in the reciprocal axes of the conventional cell."]}, "run_times": {"this_calculation": ["The learned potential PET-MAD, first guess at the structure, which DFT may not use (44 atoms): 16 s on 4 vCPUs (Intel Xeon).", "r²SCAN single point, 13 runs (44 atoms, spin-polarised): from 6 s (12 k-points, light settings) to 89 s (72 k-points) on 16 vCPUs, summing to 5.8 min.", "r²SCAN single point (44 atoms, 12 k-points, light settings): 18 s on 4 vCPUs (Intel Xeon).", "r²SCAN relaxation (44 atoms, 24 k-points, spin-polarised, 8 steps): 23 s on 16 vCPUs (AMD EPYC).", "r²SCAN0 single point, 2 runs (44 atoms, 18 k-points, spin-polarised): 94 to 97 s each on 32 vCPUs (AMD EPYC).", "PBEsol+U single point, 4 runs (44 atoms, 6 k-points, spin-polarised): 21 to 33 s each on 4 vCPUs (Intel Xeon), summing to 1.8 min.", "PBEsol+U search for the lowest filling of the orbitals, 2 runs (44 atoms, 6 k-points, spin-polarised, light settings): 47 s to 6.6 min each on 4 vCPUs (Intel Xeon).", "r²SCAN0 single point, 2 runs (44 atoms, 18 k-points, spin-polarised): 5.1 to 8.0 min each on 32 vCPUs (AMD EPYC).", "r²SCAN0 relaxation, 2 runs (44 atoms, 18 k-points, spin-polarised, 6 steps): 2.8 to 4.0 min each on 32 vCPUs (AMD EPYC).", "r²SCAN single point with band energies, 2 runs (44 atoms, 72 k-points, spin-polarised): 1.9 min (bands at 79 k-points) and 2.1 min (bands at 68 k-points) on 16 vCPUs.", "r²SCAN0 single point with band energies (44 atoms, 16 k-points, bands at 1 k-point, spin-polarised): 2.4 min on 32 vCPUs (AMD EPYC).", "Together these used 17 vCPU-hours."]}}